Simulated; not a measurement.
{"formula": "KYO2", "space_group": "R-3m", "property": "Bader charges", "method": {"name": "r²SCAN, with Bader's analysis of the density", "program": "our DFT code", "known_error": "In our tests on over 100 crystals, our DFT code's and VASP's mean charges of an element differed by 0.01 e in the median, and by about 0.3 e at most, in perchlorates, where our DFT code's match a calculation with all the electrons."}, "notes": ["A Bader charge is not an oxidation state: in a salt it's usually smaller, and in an alloy it also counts how the atoms share the space.", "Our own script averages the atoms' charges, and gives any maximum of the density on a bond between two like atoms of a non-metal or metalloid to those atoms.", "The remaining notes are on the crystal's structure and ground state.", "The gap in r²SCAN is typically 20 to 30% too narrow, by our tests."], "values": {"mean_charges_e": {"K": 0.81, "Y": 2.16, "O": -1.48}, "mean_basin_volumes_Å3": {"K": 18.5, "Y": 12.8, "O": 16.4}}, "structure": {"cell": {"a": 3.456, "c": 18.581}, "sites": [["K", "3a", 0, 0, 0], ["Y", "3b", 0, 0, 0.5], ["O", "6c", 0, 0, 0.2288]], "relaxed_in": "r²SCAN", "starting_structure": "a calculated one from the Materials Project"}, "ground_state": {"method": "r²SCAN", "program": "our DFT code", "energy_above_hull_meV_per_atom": 0, "magnetic_order": "none"}, "run_times": {"this_property": ["Our DFT code, r²SCAN single point with Bader charges (4 atoms, 578 k-points): 5 s on 4 vCPUs (AMD EPYC)."]}}